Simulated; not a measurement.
{"formula": "SrAl2SiO3N2", "space_group": "P2_12_12_1", "property": "large polarons", "method": {"name": "r²SCAN, by Fröhlich's model and Feynman's solution of it, from the band masses, the Born charges and the vibrations at Γ", "program": "dft", "known_error": "In our tests on six simple semiconductors and halides, the electrons' coupling lay within 20% of the value that follows from measurements in five (listed by Devreese, arXiv:cond-mat/0004497) and was half of it in CuCl (whose measured phonon we took from memory), and holes, edges of d or f bands and compounds of Pb, Bi or Po weren't tested."}, "notes": ["Masses are in electron masses, at the polar phonons' energy from each band edge, and α is the Fröhlich coupling. The model leaves out short-range forces, which can trap a carrier whatever its α.", "The remaining notes are on the crystal's structure and ground state.", "The gap in r²SCAN is typically 20 to 30% too narrow, by our tests."], "values": {"electron_frohlich_coupling": 2.3, "electron_polaron_binding_meV": 127, "electron_polaron_mass_m_e": 0.62, "hole_frohlich_coupling": null, "hole_polaron_binding_meV": null, "hole_polaron_mass_m_e": null, "mean_longitudinal_polar_phonon_meV": 54}, "structure": {"cell": {"a": 4.934, "b": 8.066, "c": 11.311}, "sites": [["Sr", "4a", 0.0155, 0.0429, 0.164], ["Al", "4a", 0.0032, 0.1632, 0.8382], ["Al", "4a", 0.0143, 0.4715, 0.0427], ["Si", "4a", 0.0031, 0.2979, 0.5747], ["O", "4a", 0.0452, 0.3466, 0.9169], ["O", "4a", 0.1276, 0.2084, 0.6955], ["O", "4a", 0.1517, 0.3689, 0.1679], ["N", "4a", 0.169, 0.9804, 0.9044], ["N", "4a", 0.21, 0.6565, 0.9922]], "relaxed_in": "r²SCAN", "starting_structure": "a calculated one from the Materials Project"}, "ground_state": {"method": "r²SCAN", "program": "dft", "energy_above_hull_meV_per_atom": 3, "magnetic_order": "none"}, "notes_on_the_results": {"notes": ["ε∞ is 3.28 and ε₀ is 10.6, and 1/ε∞ − 1/ε₀, as a mean over directions, is 0.210. The longitudinal polar modes that screen most lie between 16 and 128 meV. One mean stands for them only roughly.", "Electrons, at Γ: the conductivity mass is 0.40, and α uses ⟨√m⟩² = 0.40. Summed over the polar modes, α is 2.30, and with a mean phonon of 54 meV the length √(ħ/2mω) is 13.4 Å. The polaron is bound by 127 meV, and its mass is 0.62.", "Holes, at Γ: their bands are flat in some direction, so they have no mass, and the model doesn't apply."]}, "run_times": {"this_property": ["r²SCAN DFPT Γ-point phonons, permittivity and Born charges with their ground state (36 atoms, 24 k-points, further k-points of its own for the field's response): 2.2 min on 16 vCPUs (AMD EPYC).", "r²SCAN single point with band energies (36 atoms, 24 k-points, bands at 56 k-points): 35 s on 16 vCPUs (AMD EPYC).", "Together these used 44 vCPU-minutes."]}}